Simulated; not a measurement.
{"formula": "Tl3TaSeS3", "space_group": "R3m", "property": "refractive index and optical absorption", "method": {"name": "r²SCAN with spin–orbit coupling, by independent particles, with the shift that would give HSE06's gap without the coupling, and without excitons, local fields or phonons", "program": "dft", "known_error": "In our tests it missed 15 measured gaps of compounds of Tl, Pb or Bi by 0.4 eV on average, mostly too low, and eight refractive indices were 4% too high."}, "notes": ["Each transition is smeared by 0.1 eV, which limits how well an onset is placed.", "The remaining notes are on the crystal's structure and ground state.", "The gap in r²SCAN+rVV10 is typically 20 to 30% too narrow, by our tests.", "With spin–orbit coupling a gap in r²SCAN+rVV10 is usually too narrow, so it needn't be nearer the real one than the gap without."], "structure": {"cell": {"a": 10.676, "c": 6.968}, "sites": [["Tl", "9b", 0.1558, 0.8442, 0], ["Ta", "3a", 0, 0, 0.6367], ["Se", "3a", 0, 0, 0.2886], ["S", "9b", 0.2187, 0.7813, 0.4196]], "relaxed_in": "r²SCAN+rVV10", "starting_structure": "a calculated one from the Open Quantum Materials Database"}, "values": {"refractive_index_at_long_wavelengths": 2.7, "electronic_permittivity": 7.27, "refractive_index_at_589_nm": 3.0, "refractive_index_at_589_nm_by_polarisation": {"across c": 2.98, "along c": 3.03}, "birefringence_at_long_wavelengths": 0.037, "birefringence_at_589_nm": 0.045, "abbe_number": null, "onset_of_direct_absorption_at_1_per_μm_eV": 2.56, "onset_above_band_gap_eV": 0.18, "onset_of_direct_absorption_at_10_per_μm_eV": 3.01, "direct_absorption_at_589_nm_per_μm": 0, "efficiency_of_an_ideal_solar_cell_0.5_μm_thick_by_direct_absorption_percent": 10.2}, "ground_state": {"method": "r²SCAN+rVV10", "program": "dft", "energy_above_hull_meV_per_atom": 0, "magnetic_order": "none"}, "notes_on_the_results": {"notes": ["Every transition is moved up by 0.35 eV, which without the coupling would make the least direct gap 2.85 eV, as in HSE06. The coupling narrows r²SCAN's least direct gap by 0.30 eV, to 2.20 eV, which the shift makes 2.55 eV. It narrows r²SCAN's band gap by 0.47 eV, and the same change turns the 2.85 eV in HSE06 into 2.38 eV.", "Some polarisation reaches 1 per μm at 2.55 eV, and at 2.64 eV all of them do, a spread of 0.09 eV. By axis, it is first reached at 2.55 eV across c and 2.64 eV along c.", "Up to 10 eV, the mean ε₂, smoothed by 0.1 eV, has a peak of 13 at 3.9 eV.", "The mean index rises by 0.3776 from 656 to 486 nm, for an Abbe number of 5.3, which doesn't count, since the crystal absorbs at or near those wavelengths.", "Sunlight (AM1.5G) offers 7.8 mA/cm² above the band gap of 2.38 eV, of which a film 500 nm thick on a mirror, with no reflection at its front, absorbs 5.4 by direct transitions. With only the radiative loss of a perfect absorber with that gap, a film's efficiency would be 10.2%.", "Without the coupling, by the same functional and shift, absorption would reach 1 per μm at 2.89 eV, which is 0.04 eV above its band gap of 2.85 eV; the index at 589 nm would be 2.90; the Abbe number would be 7.6; a film's efficiency would be 5.9%."]}, "run_times": {"this_property": ["r²SCAN single point, 2 runs (8 atoms): 12 s (54 k-points) and 19 s (6×6×6 k-mesh) on 4 vCPUs (Intel Xeon).", "r²SCAN single point with band energies, 2 runs (8 atoms, 54 k-points): 13 s (bands at 13 k-points) and 18 s (bands at 38 k-points) on 4 vCPUs (Intel Xeon).", "HSE06 single point with band energies (8 atoms, 54 k-points, bands at 3 k-points): 50 s on 16 vCPUs (Intel Xeon).", "r²SCAN+SOC single point with band energies (8 atoms, 54 k-points, with a search for the band edges over many further k-points): 23 s on 16 vCPUs (Intel Xeon).", "r²SCAN+SOC single point with independent-particle optics (8 atoms, 5×5×5 k-mesh, 20×20×20 k-mesh for the optics, 180 bands): 11 min on 16 vCPUs (Intel Xeon).", "r²SCAN single point with independent-particle optics (8 atoms, 5×5×5 k-mesh, 20×20×20 k-mesh for the optics, 90 bands): 2.7 min on 16 vCPUs (Intel Xeon).", "r²SCAN single point with independent-particle optics (8 atoms, 80 k-points, 90 bands, k·p interpolation between the k-points): 60 s on 4 vCPUs (Intel Xeon).", "Together these used 4.2 vCPU-hours."]}}